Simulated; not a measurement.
{"formula": "RhPdBi2", "space_group": "P-3m1", "property": "optical response and colour of a metal", "method": {"name": "r²SCAN", "program": "dft", "known_error": "In our tests on 21 metals, its reflectance near 633 nm missed the measured one by 4 percentage points in the median, but by 19 to 28 in copper, TiN and AuAl₂, and in an earlier test by 38 in VN."}, "notes": ["The spectrum is that of independent particles, without local fields or spin–orbit coupling. The free electrons' damping isn't calculated, but taken as 0.1 eV. The transitions between bands are smeared by 0.1 eV, and their lifetimes, which would smooth peaks and dips, are left out.", "A reflectance is a flat surface's at normal incidence, and the colour is that of its mirror reflection in daylight. They and ε are means over polarisations. The film is free-standing and has that mean ε, and the sunlight is AM1.5G. The sphere is far smaller than the wavelength, and a value for a range is a mean over photon energy.", "The lowest plasmon is taken as the first energy at which ε₁ rises through zero with an ε₂ under 2, or under 5 if that zero is sharp. The strongest peak of energy loss can lie far higher. Over 8 eV ε₁ often grazes zero, so the plasmon can be many eV wide, and another zero could have counted. Its energy hasn't been tested against measurement."], "values": {"unscreened_plasma_energy_of_free_electrons_eV": 6.31, "least_unscreened_plasma_energy_over_polarisations_eV": 5.41, "polarisation_of_plasmon_and_onset": "across c", "lowest_plasmon_eV": 14.1, "interband_onset_eV": null, "reflectance_percent": {"450 nm": 54, "550 nm": 61, "633 nm": 66, "650 nm": 66}, "permittivity_at_633_nm": {"ε1": -11, "ε2": 17}, "interband_ε2": {"0.5 eV": 55, "0.75 eV": 53, "1 eV": 50, "1.25 eV": 33, "1.5 eV": 20, "2 eV": 16, "3 eV": 12, "5 eV": 5.8}, "plasmonic_quality_−ε1/ε2_at_633_nm": 0.62, "colour_CIELAB": {"L*": 82, "a*": 2, "b*": 7, "C*": 7}, "sunlight_absorbed_by_an_opaque_piece_percent": 31, "daylight_through_a_10_nm_film_percent": 27, "width_of_hyperbolic_range_eV": 0.0, "absorption_of_a_small_sphere_in_water_um2_per_um3": {"400 to 700 nm": 18, "700 to 1350 nm": 3.8}, "mean_interband_ε2_from_800_to_2500_nm": 42}, "structure": {"cell": {"a": 4.222, "c": 5.662}, "sites": [["Rh", "1a", 0, 0, 0], ["Pd", "1b", 0, 0, 0.5], ["Bi", "2d", "1/3", "2/3", 0.2381]], "relaxed_in": "r²SCAN", "starting_structure": "a calculated one from the Open Quantum Materials Database"}, "ground_state": {"method": "r²SCAN", "program": "dft", "energy_above_hull_meV_per_atom": 12, "magnetic_order": "none"}, "notes_on_the_results": {"notes": ["The free electrons' plasma energy is 6.31 eV (6.7 across c and 5.4 along c). The plasmon is given for light polarised across c, where the crystal conducts best. With the transitions between bands, the lowest plasmon lies at 14.10 eV, where that polarisation's ε₁ rises through zero and ε₂, with the free electrons' part, is 1.4.", "For light polarised across c, the ε₂ of the transitions between bands is already over 1 at 0.3 eV, the lowest energy that is looked at, so no onset is given. A clear window, in which it stays under 1 just above the plasmon, is looked for only where the plasmon lies under 5 eV.", "At 633 nm, depending on the polarisation, it reflects 67% across c and 63% along c, a contrast of 4 points.", "The absorption of a small sphere of it in water has no strong, clear peak between 0.5 and 5 eV, but rises to 93 μm² per μm³ by 5 eV. The sphere's plasmon needs ε₁ near −3.5 and a small ε₂.", "From 2.55 eV to 3.41 eV, ε₁ is negative for one polarisation and positive for another. But to count as hyperbolic it has to be larger in size than ε₂ in both, and no such range is 0.05 eV wide. Within that stretch it comes nearest at 2.76 eV, where ε is −7.0 + 12i across c and 1.3 + 11i along c."]}, "run_times": {"this_property": ["r²SCAN single point with independent-particle optics (4 atoms, 800 k-points, 70 bands, k·p interpolation between the k-points): 47 s on 4 vCPUs (AMD EPYC)."]}}